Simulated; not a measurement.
{"formula": "Na6HF5", "space_group": "C2/m", "property": "orbital make-up of the electronic states", "method": {"name": "r²SCAN, with Löwdin's projections of the states", "program": "our DFT code", "known_error": "In our tests on 61 crystals, our DFT code and VASP agreed within 0.05 eV on a centre and 1 point on a share nine times in ten, but another choice of orbitals often changes a share by 10 to 60% of itself, and typically moves a centre by 0.1 eV, or by 0.3 for an early metal's d and 0.7 for a metal's p."}, "notes": ["Our DFT code projects the states on free atoms' orbitals, made orthogonal by Löwdin's method, and our own script averages over energy, so counts and shares are approximate.", "A shell's centre is the mean energy of the middle 80% of its filled states, over all its element's atoms, and its marks are the means around their 10% and 90% points. Its count includes its share of the bonds, so a formally empty shell has one too.", "What a shell has below the lowest energy that is counted, as in the 2s bands of N, O and F, is left out, so its count can be short.", "Energies are from the valence-band top, and states are counted down to −12 eV. A shell may have gaps between its marks, so its centre is a mean and needn't be a level. Weight in a distant band can pull a mark far out, and the centre too.", "The shares of the highest filled and the lowest empty state are means over any states that are degenerate with them. Those within 0.3 eV can differ, since a flatter band nearby can outweigh that state.", "The remaining notes are on the crystal's structure and ground state.", "The gap in r²SCAN is typically 20 to 30% too narrow, by our tests."], "caution": "Some of these results are doubtful; see the notes after them.", "structure": {"cell": {"a": 5.659, "b": 9.801, "c": 5.659, "beta": 109.49}, "sites": [["Na", "4i", 0.2527, 0, 0.7472], ["Na", "8j", 0.2478, 0.3316, 0.7488], ["H", "2a", 0, 0, 0], ["F", "2d", 0, 0.5, 0.5], ["F", "4g", 0, 0.3334, 0], ["F", "4h", 0, 0.1669, 0.5]], "relaxed_in": "r²SCAN", "starting_structure": "a calculated one from the Alexandria database"}, "values": {"filled_shells": {"H 1s": {"electrons_per_atom": 1.6, "centre_eV": -0.11, "lower_mark_eV": -0.6, "upper_mark_eV": 0.0}, "F 2p": {"electrons_per_atom": 5.8, "centre_eV": -3.01, "lower_mark_eV": -3.6, "upper_mark_eV": -2.6}}, "shares_within_0.3_eV_of_the_valence_band_top_percent": {"H 1s": 76, "F 2p": 9, "the rest": 15}, "shares_within_0.3_eV_of_the_conduction_band_bottom_percent": {"H 1s": 9, "F 2p": 4, "the rest": 87}, "shares_of_the_highest_filled_state_percent": {"H 1s": 77, "F 2p": 10, "the rest": 13}, "shares_of_the_lowest_empty_state_percent": {"F 2p": 6, "the rest": 94}}, "ground_state": {"method": "r²SCAN", "program": "our DFT code", "energy_above_hull_meV_per_atom": 3, "magnetic_order": "none"}, "notes_on_the_results": {"notes": ["The rest of the states lies in shells that aren't named, such as most elements' outer s, or in no orbital, as between the atoms. At the conduction-band bottom it is so large that the named shells are a poor description. Most metals' empty p shells aren't projected on, so their neighbours' counts and shares take in part of that weight."]}, "run_times": {"this_property": ["Our DFT code, r²SCAN single point with density of states (12 atoms, 180 k-points, 1,584-point k-mesh for the density of states): 17 s on 16 vCPUs (AMD EPYC)."]}}